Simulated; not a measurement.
{"formula": "Na3OCl", "space_group": "Pm-3m", "property": "surface energy and band edges", "of": {"face": "(1 0 0)", "termination": "half a plane of NaCl, with Na2O at 2.23 Å beneath it as cut"}, "method": {"name": "r²SCAN on a slab, with HSE06 for the band edges that are marked so", "program": "dft", "known_error": "In our tests on ten faces, ionisation energies were on average 0.4 eV off in HSE06 and 0.8 in r²SCAN, and up to 1.1 and 1.7 too low (MgO), and seven faces' affinities 0.3 and 0.4 eV off on average, and up to 0.9 and 1.2; the surface energy is untested."}, "notes": ["The band edges are the crystal's own, and leave out the face's states in the gap.", "The cut leaves half of one plane on each side, and a face that ends in a whole plane can have very different values.", "The cut breaks 30.1 Na–Cl (3.16 Å) and 5.0 Na–O (2.23 Å) bonds per nm², for the two new faces together.", "The slab is bare and stoichiometric. A learned potential (PET-OMat) chose its cut and starting positions, from which r²SCAN relaxed it, with its middle held. A reconstruction may have been missed.", "The remaining notes are on the crystal's structure and ground state.", "The gap in r²SCAN is typically 20 to 30% too narrow, by our tests."], "caution": "Some of these results are doubtful; see the notes after them.", "values": {"surface_energy_J_per_m2": 0.51, "ionisation_energy_eV": 3.74, "electron_affinity_eV": 1.0, "ionisation_energy_hse06_eV": 4.45, "electron_affinity_hse06_eV": 0.87, "gap_at_face_eV": 2.1, "filled_surface_states_above_valence_top_eV": 0.21, "empty_surface_states_below_conduction_bottom_eV": 0.43, "tensile_surface_stress_averaged_over_directions_N_per_m": 0.3, "outer_atoms_move_out_from_slab_middle_A": {"Na": -0.05, "Cl": -0.1}}, "structure": {"cell": {"a": 4.466}, "sites": [["Na", "3c", 0, 0.5, 0.5], ["O", "1b", 0.5, 0.5, 0.5], ["Cl", "1a", 0, 0, 0]], "relaxed_in": "r²SCAN", "starting_structure": "a measured one from the Crystallography Open Database", "slab": {"atoms": 60, "thickness_A": 26.8, "surface_cell": {"a": 4.47, "b": 8.93, "gamma": 90.0}}}, "ground_state": {"method": "r²SCAN", "program": "dft", "energy_above_hull_meV_per_atom": 7, "magnetic_order": "none"}, "notes_on_the_results": {"notes": ["The lowest of the face's empty states lies only 1.43 eV under the vacuum level, and so may reach well outside the face.", "Another cut of this face gives 0.42 J/m², as the mean of its two sides."]}, "run_times": {"this_property": ["The learned potential PET-OMat, first guess at the structure, which DFT may not use (5 atoms): 13 s on 4 vCPUs (Intel Xeon).", "The learned potential PET-OMat, screening and relaxations of candidate slabs, 3 runs (at most 128 atoms): from 58 s (1 face) to 2.1 min (7 faces) on 16 vCPUs (AMD EPYC), summing to 4.5 min.", "r²SCAN single point, 14 runs: from 2 s (5 atoms, 150 k-points) to 59 s (35 atoms, 20 k-points, cell with vacuum) on 4 vCPUs, summing to 4.4 min.", "r²SCAN single point, 8 runs (cell with vacuum): from 10 s (40 atoms, 15 k-points) to 40 s (90 atoms, 9 k-points) on 16 vCPUs (AMD EPYC), summing to 2.9 min.", "r²SCAN relaxation in a fixed cell, 3 runs (cell with vacuum): from 33 s (20 atoms, 16 k-points, 4 steps) to 53 s (30 atoms, 8 k-points, 5 steps) on 4 vCPUs, summing to 2.0 min.", "r²SCAN relaxation in a fixed cell, 7 runs (cell with vacuum): from 11 s (30 atoms, 16 k-points, 3 steps) to 64 s (90 atoms, 4 k-points, 7 steps) on 16 vCPUs (AMD EPYC), summing to 3.8 min.", "r²SCAN single point with band energies, 5 runs (cell with vacuum): from 15 s (30 atoms, 25 k-points, bands at 23 k-points) to 86 s (90 atoms, 9 k-points, bands at 14 k-points) on 16 vCPUs (AMD EPYC), summing to 4.0 min.", "r²SCAN single point with band energies (5 atoms, 5×5×5 k-mesh, bands at 1 k-point): 4 s on 4 vCPUs (AMD EPYC).", "HSE06 single point with band energies (5 atoms, 5×5×5 k-mesh, bands at 2 k-points): 7 s on 16 vCPUs (AMD EPYC).", "HSE06 single point, 5 runs (cell with vacuum): from 13 s (20 atoms, 9 k-points) to 86 s (60 atoms, 4 k-points) on 16 vCPUs (AMD EPYC), summing to 3.8 min.", "Together these used 5.6 vCPU-hours.", "These runs were for 5 cuts of its faces together."]}}